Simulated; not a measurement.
{"formula": "CaCoH3", "space_group": "Pm-3m", "property": "Bader charges", "method": {"name": "r²SCAN, with Bader's analysis of the density", "program": "our DFT code", "known_error": "In our tests on over 100 crystals, our DFT code's and VASP's mean charges of an element differed by 0.01 e in the median, and by about 0.3 e at most, in perchlorates, where our DFT code's match a calculation with all the electrons."}, "notes": ["A Bader charge is not an oxidation state: in a salt it's usually smaller, and in an alloy it also counts how the atoms share the space.", "Our own script averages the atoms' charges, and gives any maximum of the density on a bond between two like atoms of a non-metal or metalloid to those atoms.", "The remaining notes are on the crystal's structure and ground state.", "r²SCAN can choose the wrong magnetic order, or give one to a crystal that really has none.", "r²SCAN puts the magnetic metals Cr, Fe and Co too low in energy beside many of their compounds, so this crystal's energy above the hull may be too high."], "caution": "The crystal's structure or ground state is in some doubt; see the notes after the results.", "values": {"mean_charges_e": {"Ca": 1.43, "Co": 0.24, "H": -0.56}, "mean_basin_volumes_Å3": {"Ca": 12.2, "Co": 12.5, "H": 6.4}}, "structure": {"cell": {"a": 3.523}, "sites": [["Ca", "1a", 0, 0, 0], ["Co", "1b", 0.5, 0.5, 0.5], ["H", "3c", 0, 0.5, 0.5]], "relaxed_in": "r²SCAN", "starting_structure": "a calculated one from the Open Quantum Materials Database"}, "ground_state": {"method": "r²SCAN", "program": "our DFT code", "energy_above_hull_meV_per_atom": 5, "magnetic_order": "antiferromagnetic"}, "notes_on_the_results": {"notes": ["The remaining notes are on the crystal's structure and ground state.", "Without a U, the gap in r²SCAN of a compound with moments on an open d shell can be several times too narrow."]}, "run_times": {"this_property": ["Our DFT code, r²SCAN single point with Bader charges (10 atoms, 432 k-points, spin-polarised): 13 s on 4 vCPUs (Intel Xeon)."]}}